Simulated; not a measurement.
{"material": "amorphous Al₅₉Ti₃₂Hf₉ oxide", "family": "amorphous high-κ oxides", "design": {"base": "Al", "second": "Ti", "second_percent": 32, "third": "Hf", "third_percent": 9, "fourth": null, "fourth_percent": 0, "nitrogen": 0}, "nominal_atomic_percent": {"Al": 21.81, "Hf": 3.33, "O": 63.03, "Ti": 11.83}, "method": "One cell of this glass, which learned potentials quenched from the melt and DFT then relaxed. One cell's values scatter about the glass's. Springs kept the hot anions from pairing. So fast a quench leaves more disorder than a real glass has, and the composition may really crystallise or unmix. VASP then calculated the cells in r²SCAN+rVV10 at one k-point, without spin. A cell counts as relaxed if no force is over 0.15 eV/Å. A learned potential proposes how the ions follow a strain or a field, and directions in which it slides are pinned. That can leave one cell's modulus a fifth too high. The moduli are Voigt's averages, an upper bound. Neighbours are counted within 1.32 times the cation's usual distance to its three nearest anions, and their means are over the cations. The mean bond length averages each kind of bond's median. The formation energy is from the elements' crystals and molecules, whose runs had their own cutoff and k-meshes, with no correction. The electrons' responses are plain r²SCAN's. The spectrum is of independent electrons on a finer mesh, with the empty bands raised by HSE06's shift. Tauc's line is fitted where α is 30,000 to 200,000 per cm, and no gap is given where it ends well below the cells' lowest transitions. The index is at 633 nm, from ε∞ in a finite field, with that spectrum's dispersion.", "check_against_measurements": {"summary": "Against measurements on dense films and bulk glasses of oxides and oxynitrides, this method's mean error, and its root-mean-square error in a change, were: density 1% low and 5% (45 cases); Young's modulus 18% low and 21% (29 cases); index 1% high and 3% (34 cases); dielectric constant κ 3% low and 37% (76 cases); Tauc gap 13% low and 23% (31 cases, and 1 with no value). Over amorphous materials of all sorts, they were 1% high and 2% for 50 bond lengths, and 1% high and 13% for 53 coordination numbers. No formation energy or thermal conductivity was compared.", "properties": {"density": {"bar": "met", "least_change_taken_as_resolved": "12%"}, "Young's modulus": {"bar": "missed, with an error in a change of 21% (23% among films), against a bar of 11% and 64% for predicting no change", "least_change_taken_as_resolved": "26%"}, "refractive index": {"bar": "missed, with an error in a change of 4.1% among films, against a bar of 3.5% and 19% for predicting no change", "least_change_taken_as_resolved": "7%"}, "dielectric constant κ": {"bar": "missed, with an error in a change of 37% (45% among films), against a bar of 15% and 90% for predicting no change", "least_change_taken_as_resolved": "57%"}, "Tauc gap": {"bar": "missed, with an error in a change of 23%, against a bar of 9% and 39% for predicting no change", "least_change_taken_as_resolved": "26%"}, "mean bond length": {"bar": "missed, with an error in a change of 2.7% among films, against a bar of 2% and 22% for predicting no change", "least_change_taken_as_resolved": "4%"}, "mean coordination number": {"bar": "missed, with an error in a change of 13% (15% among films), against a bar of 10% and 69% for predicting no change", "least_change_taken_as_resolved": "17%"}}}, "atoms_in_the_cell": {"Al": 22, "Hf": 4, "O": 65, "Ti": 12}, "density_g_per_cm3": 4.089, "youngs_modulus_gpa": 143.132, "mean_coordination": 5.0, "mean_bond_length_angstrom": 1.897, "formation_energy_ev_per_atom": -3.284, "static_dielectric_constant": 11.939, "refractive_index": 1.931, "tauc_gap_ev": 4.077, "bulk_modulus_gpa": 116.746, "shear_modulus_gpa": 55.235, "electronic_dielectric_constant": 3.6, "hse06_gap_between_levels_at_gamma_ev": 3.817, "failures": [], "structure_from_the_learned_potential": {"cubic_cell_side_angstrom": 10.584, "positions_angstrom": {"Al": [[1.586, 7.934, 4.551], [3.553, 8.413, 10.291], [1.007, 10.174, 10.438], [8.54, 2.601, 6.026], [5.657, 9.873, 8.407], [8.051, 8.044, 8.289], [7.414, 2.037, 3.038], [2.896, 3.453, 7.528], [3.906, 10.005, 3.23], [9.627, 6.43, 6.327], [3.123, 1.584, 1.491], [5.137, 7.372, 2.309], [7.743, 5.01, 8.617], [4.803, 3.59, 9.982], [7.6, 2.656, 10.574], [10.486, 3.833, 7.831], [7.278, 4.766, 4.629], [2.143, 7.699, 1.909], [7.023, 5.233, 1.211], [8.344, 10.383, 10.416], [0.896, 1.946, 5.507], [8.182, 7.499, 0.678]], "Hf": [[9.47, 7.227, 3.49], [4.005, 2.01, 4.761], [1.725, 6.071, 8.373], [0.424, 9.45, 7.055]], "O": [[6.625, 6.999, 1.475], [6.791, 0.306, 9.368], [2.225, 6.221, 4.729], [7.766, 3.831, 7.058], [10.504, 7.684, 5.369], [10.021, 10.337, 0.621], [4.412, 3.088, 8.268], [8.657, 8.498, 2.102], [8.107, 8.671, 4.461], [4.352, 1.975, 0.098], [4.323, 10.536, 4.893], [8.453, 8.624, 9.894], [0.858, 10.345, 8.717], [0.678, 7.932, 2.959], [1.926, 8.756, 0.378], [8.463, 5.995, 5.008], [7.943, 3.104, 4.462], [8.927, 1.587, 10.245], [3.529, 4.048, 4.313], [2.017, 5.81, 1.959], [6.229, 8.062, 8.407], [0.796, 5.741, 10.152], [4.627, 6.084, 3.412], [2.542, 2.312, 6.224], [10.221, 2.749, 6.503], [4.609, 7.364, 6.124], [5.493, 8.884, 3.142], [3.989, 10.028, 7.692], [2.911, 8.562, 3.371], [9.329, 6.291, 1.494], [5.949, 5.407, 8.19], [8.182, 1.011, 6.468], [8.275, 3.928, 1.001], [0.47, 0.287, 5.656], [0.749, 7.66, 8.007], [10.5, 5.395, 3.648], [6.733, 4.829, 2.956], [8.472, 6.465, 7.696], [1.573, 1.067, 0.761], [0.257, 5.338, 6.99], [9.325, 4.194, 9.101], [8.884, 9.117, 7.144], [5.523, 2.197, 6.11], [5.743, 4.811, 5.61], [4.76, 9.612, 9.978], [6.195, 9.735, 6.616], [6.7, 1.903, 1.304], [9.169, 1.715, 2.467], [6.614, 3.445, 9.369], [7.093, 10.086, 1.153], [5.452, 2.608, 3.374], [3.05, 3.424, 1.809], [1.49, 3.695, 8.494], [3.292, 5.202, 7.04], [3.857, 7.492, 1.155], [3.463, 7.294, 8.896], [7.237, 0.438, 3.91], [2.224, 8.843, 5.969], [2.977, 1.104, 3.262], [3.339, 4.749, 9.966], [7.83, 5.951, 10.193], [1.023, 3.008, 4.115], [0.353, 3.568, 0.887], [5.404, 4.483, 0.911], [4.242, 0.026, 1.609]], "Ti": [[4.96, 6.823, 7.881], [5.885, 3.56, 7.14], [7.261, 9.463, 2.947], [7.734, 10.048, 5.805], [10.215, 1.644, 1.1], [1.461, 4.682, 3.627], [4.85, 4.203, 2.707], [5.561, 0.494, 0.421], [2.057, 4.558, 0.608], [9.743, 4.935, 0.285], [3.96, 5.704, 5.16], [4.026, 9.261, 6.16]]}}, "structure_relaxed_by_dft": {"cubic_cell_side_angstrom": 10.587, "positions_angstrom": {"Al": [[1.582, 7.938, 4.544], [3.553, 8.409, 10.29], [1.011, 10.183, 10.429], [8.538, 2.601, 6.031], [5.657, 9.878, 8.404], [8.063, 8.05, 8.294], [7.409, 2.034, 3.043], [2.884, 3.422, 7.529], [3.909, 10.006, 3.223], [9.633, 6.434, 6.337], [3.133, 1.585, 1.48], [5.131, 7.372, 2.314], [7.746, 5.015, 8.62], [4.805, 3.604, 9.994], [7.61, 2.666, 10.586], [10.485, 3.823, 7.839], [7.28, 4.77, 4.636], [2.139, 7.7, 1.906], [7.04, 5.247, 1.219], [8.354, 10.388, 10.427], [0.889, 1.934, 5.502], [8.185, 7.512, 0.681]], "Hf": [[9.466, 7.226, 3.493], [3.996, 2.008, 4.747], [1.737, 6.05, 8.378], [0.429, 9.44, 7.049]], "O": [[6.626, 7.01, 1.481], [6.79, 0.307, 9.374], [2.22, 6.228, 4.728], [7.763, 3.839, 7.055], [10.508, 7.684, 5.371], [10.028, 10.34, 0.622], [4.412, 3.113, 8.278], [8.666, 8.508, 2.106], [8.093, 8.662, 4.467], [4.363, 1.982, 0.098], [4.344, 10.542, 4.881], [8.458, 8.632, 9.9], [0.857, 10.355, 8.709], [0.673, 7.918, 2.954], [1.927, 8.76, 0.372], [8.464, 6.0, 5.021], [7.935, 3.106, 4.466], [8.929, 1.588, 10.26], [3.533, 4.044, 4.308], [2.019, 5.813, 1.974], [6.243, 8.076, 8.41], [0.798, 5.742, 10.16], [4.626, 6.089, 3.421], [2.538, 2.287, 6.221], [10.221, 2.744, 6.503], [4.596, 7.357, 6.134], [5.483, 8.885, 3.143], [3.991, 10.025, 7.681], [2.903, 8.569, 3.364], [9.306, 6.287, 1.505], [5.956, 5.416, 8.179], [8.162, 1.013, 6.463], [8.279, 3.937, 1.006], [0.45, 0.276, 5.639], [0.774, 7.654, 7.996], [10.486, 5.385, 3.642], [6.736, 4.844, 2.961], [8.478, 6.468, 7.706], [1.581, 1.068, 0.749], [0.252, 5.333, 7.003], [9.324, 4.193, 9.107], [8.891, 9.114, 7.146], [5.501, 2.209, 6.112], [5.741, 4.813, 5.605], [4.759, 9.609, 9.972], [6.198, 9.735, 6.619], [6.707, 1.902, 1.305], [9.169, 1.72, 2.465], [6.62, 3.455, 9.38], [7.09, 10.084, 1.151], [5.459, 2.618, 3.377], [3.062, 3.421, 1.81], [1.489, 3.691, 8.503], [3.268, 5.166, 7.017], [3.856, 7.491, 1.153], [3.473, 7.281, 8.899], [7.241, 0.434, 3.9], [2.229, 8.852, 5.956], [2.979, 1.099, 3.25], [3.337, 4.755, 9.983], [7.834, 5.961, 10.197], [1.038, 3.008, 4.12], [0.344, 3.57, 0.889], [5.417, 4.496, 0.915], [4.255, 0.03, 1.602]], "Ti": [[4.979, 6.844, 7.889], [5.878, 3.563, 7.146], [7.26, 9.454, 2.949], [7.742, 10.04, 5.807], [10.229, 1.645, 1.108], [1.454, 4.692, 3.646], [4.859, 4.222, 2.714], [5.574, 0.496, 0.416], [2.062, 4.554, 0.632], [9.75, 4.946, 0.28], [3.952, 5.692, 5.182], [4.032, 9.265, 6.143]]}}, "run_times": ["melt and quench on the learned potential PET-MAD-S 1.6 (with VASP's single points, to correct its pressure), 6 runs (100 to 103 atoms): 4,283 to 4,564 s each on 4 vCPUs (Intel Xeon).", "r²SCAN+rVV10 relaxation in VASP, 6 runs (100 to 103 atoms): 285 to 967 s each on 16 vCPUs (AMD EPYC, Intel Xeon).", "r²SCAN response to a field in VASP, 4 runs (100 to 103 atoms): 946 to 1,555 s each on 16 vCPUs (AMD EPYC, Intel Xeon).", "r²SCAN+rVV10 force constants in VASP, 4 runs (100 to 103 atoms): 434 to 680 s each on 16 vCPUs (Intel Xeon).", "r²SCAN+rVV10 elastic constants in VASP, 6 runs (100 to 103 atoms): 912 to 1,249 s each on 16 vCPUs (AMD EPYC, Intel Xeon).", "HSE06 levels in VASP, 4 runs (100 to 103 atoms): 165 to 231 s each on 16 vCPUs (AMD EPYC, Intel Xeon).", "r²SCAN optical spectrum in VASP, 4 runs (100 to 103 atoms): 403 to 657 s each on 16 vCPUs (AMD EPYC, Intel Xeon)."]}